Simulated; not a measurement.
{"formula": "Y2FeO5", "space_group": "Pnma", "property": "Bader charges", "method": {"name": "r²SCAN+U (U = 2.5 eV on Fe), with Bader's analysis of the density", "program": "our DFT code", "known_error": "In our tests on over 100 crystals, our DFT code's and VASP's mean charges of an element differed by 0.01 e in the median, and by about 0.3 e at most, in perchlorates, where our DFT code's match a calculation with all the electrons."}, "notes": ["Sites are numbered by element in the order of the structure's list, and are given only where an element's atoms differ by 0.05 e or more.", "A Bader charge is not an oxidation state: in a salt it's usually smaller, and in an alloy it also counts how the atoms share the space.", "Our own script averages the atoms' charges, and gives any maximum of the density on a bond between two like atoms of a non-metal or metalloid to those atoms.", "Electrons between the atoms, as in an electride, count as an atom's unless the density has a maximum there.", "The remaining notes are on the crystal's structure and ground state.", "r²SCAN+U can choose the wrong magnetic order, or give one to a crystal that really has none."], "caution": "The crystal's structure or ground state is in some doubt; see the notes after the results.", "structure": {"cell": {"a": 10.354, "b": 3.661, "c": 11.143}, "sites": [["Y", "4c", 0.0967, 0.25, 0.2176], ["Y", "4c", 0.1358, 0.25, 0.5577], ["Fe", "4c", 0.1919, 0.25, 0.875], ["O", "4c", 0.0205, 0.25, 0.8337], ["O", "4c", 0.214, 0.25, 0.0371], ["O", "4c", 0.2485, 0.25, 0.379], ["O", "4c", 0.2639, 0.25, 0.7247], ["O", "4c", 0.4853, 0.25, 0.1026]], "relaxed_in": "r²SCAN+U (U = 2.5 eV on Fe)", "starting_structure": "a calculated one from the Alexandria database"}, "values": {"mean_charges_e": {"Y": 2.26, "Fe": 1.91, "O": -1.29}, "charges_of_unlike_sites_e": {"O1": -1.28, "O2": -1.24, "O3": -1.21, "O4": -1.24, "O5": -1.46}, "mean_basin_volumes_Å3": {"Y": 12.4, "Fe": 8.1, "O": 14.5}}, "ground_state": {"method": "r²SCAN+U", "program": "our DFT code", "energy_above_hull_meV_per_atom": 57, "magnetic_order": "ferromagnetic", "kind_of_order_is_decided_in_this_method": false}, "notes_on_the_results": {"notes": ["The remaining notes are on the crystal's structure and ground state.", "The magnetic order is undecided, since the lowest states are too close to rank with confidence.", "The ground state's Fermi level lies about 1.6 eV below a gap of about 0.6 eV, with 4 holes between them for every 32 atoms.", "The crystal comes out as a metal with its U, which suits insulators: a U favours moments, and an order of charges or orbitals that would open a gap can be missed."]}, "run_times": {"this_property": ["Our DFT code, r²SCAN+U single point with Bader charges (32 atoms, 240 k-points, spin-polarised): 1.7 min on 16 vCPUs (AMD EPYC)."]}}